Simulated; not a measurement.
{"material": "Pb(111) on Li₃PO₄(010) (lithiophosphate structure)", "family": "metal films on oxides and halides", "design": {"metal": "Pb(111)", "substrate": "Li3PO4(010)"}, "interface": "Pb(111) on Li₃PO₄(010) (lithiophosphate structure)", "metal_structure": "fcc", "model": "A clean film on a clean face, at 0 K. It is strained to a common cell with at least six of its atoms to a layer, and never to a smaller one or a multiple of that, even where the two lattices match, so it usually meets the face at many different sites. The work of adhesion is the work to part them, or twice the metal's surface energy if that is less. The contact angle follows from it by the Young–Dupré equation.", "method": "r²SCAN+rVV10 with PAW, in the DFT code. The learned potential PET-MAD searched for the face's reconstruction and the film's placing, and DFT relaxed the lowest that it found, with the ceramic's lower half held and the film's outer layers rigid. There is no dipole correction. Each material's crystal, the ceramic's surface energy and the metal's were calculated once beforehand, and aren't among this design's timed runs. The crystals are from the DFT code, and a surface energy whose method isn't given above is from the DFT code.", "check_against_measurements": {"summary": "The work of adhesion was compared with published wetting, mostly read at second hand (Harding 1970, Ogino 1973, Li 1992, Gladkikh 2015, and others). Nearly all is of liquid drops, whose works were divided by 0.78, the median ratio of the liquids' measured tensions to the calculated surface energies. On 46 pairs, changes were 0.73 J/m² off, against 0.84 for predicting none, but changes of substrate alone were no better than predicting none, and Fe, Co and Ni on silica came out about 1 J/m² too low. So the least change is supported only for a change of metal. A single contact angle, fitted to all pairs, does better, at 0.60. Pairs that reacted in the laboratory were left out, though some are allowed here, such as Ti on MgO. The angle was not scored, and the height and the barrier are unchecked. Three pairs that were found later, on Y₂O₃ and BaTiO₃, were missed by 0.4 to 0.6 J/m², and leave those figures nearly as they are. Only 16 of the listed crystals were compared, so the rest are unchecked, as are films of Sb, Bi and compounds.", "properties": {"work of adhesion": {"bar": "missed, with an error in a change of 0.73 J/m² where at most 0.45 was allowed, and 73% of signs right where 80% were needed", "least_change_taken_as_resolved": "0.8 J/m²"}}, "failed": {"a work of adhesion's change between two substrates": "an error in a change of 0.68 J/m², against a bar of 0.45 and 0.60 for predicting no change"}}, "work_of_adhesion_J_per_m2": 0.34, "work_to_part_J_per_m2": 0.34, "work_to_part_before_sides_relax_J_per_m2": 0.35, "work_to_part_by_PET_MAD_J_per_m2": 0.15, "given_back_as_sides_relax_J_per_m2": {"film": 0.01, "ceramic": 0.01}, "contact_angle_degrees": 106, "metal_surface_energy_J_per_m2": 0.47, "ceramic_surface_energy_mean_of_both_faces_J_per_m2": 0.69, "first_layer_above_highest_ceramic_atom_angstrom": 3.02, "first_layer_to_nearest_ceramic_atom": {"Pb–Li": {"least_angstrom": 3.19, "mean_angstrom": 3.41, "film_atoms": 8, "film_atoms_near_the_least": 6, "near_means_within_angstrom": 0.35}, "Pb–O": {"least_angstrom": 2.95, "mean_angstrom": 3.39, "film_atoms": 8, "film_atoms_near_the_least": 4, "near_means_within_angstrom": 0.35}, "Pb–P": {"least_angstrom": 3.79, "mean_angstrom": 4.29, "film_atoms": 8, "film_atoms_near_the_least": 2, "near_means_within_angstrom": 0.35}}, "in_the_top_angstrom_of_a_cell_of_the_bare_face": "3 O, 3 Li and 1 P", "area_angstrom2": 87.5, "film_principal_strains": [0.0307, -0.0019], "angle_as_laid_between_film_shortest_in_plane_bond_and_face_shortest_repeat_degrees": 0.0, "k_mesh": [4, 2, 1], "electron_barrier_with_HSE06_edges_eV": 4.3, "ceramic_HSE06_gap_on_its_mesh_eV": 8.09, "barrier_range_over_the_middle_atoms_eV": 0.14, "barrier_definition": "The bulk's HSE06 conduction edge, lined up on the electrostatic potential at the slab's middle atoms, less the slab's r²SCAN+rVV10 Fermi level. The range is the span of those atoms' line-ups. That span is between single sites of a thin, relaxed slab, and isn't the mean's error. In 173 test designs the innermost atoms alone moved the mean by at most about 0.25 eV.", "crystals": ["Li₃PO₄ is indexed in Pmn21, with a = 6.056 Å, b = 5.193 Å, c = 4.814 Å, as DFT relaxed it. It started from the Crystallography Open Database's entry 9012500, which PET-MAD relaxed first."], "structure_relaxed_by_PET_MAD": {"cell_angstrom": [[0.0, 6.056, 0.0], [-14.442, 0.0, 0.0], [0.0, 0.0, 31.182]], "elements": ["Li", "Li", "Li", "Li", "Li", "Li", "O", "O", "O", "O", "O", "O", "O", "O", "O", "P", "P", "P", "Li", "Li", "Li", "O", "O", "O", "O", "O", "O", "Li", "Li", "Li", "P", "P", "P", "O", "O", "O", "O", "O", "O", "O", "O", "O", "Li", "Li", "Li", "Li", "Li", "Li", "Li", "Li", "Li", "Li", "Li", "Li", "O", "O", "O", "O", "O", "O", "O", "O", "O", "P", "P", "P", "Li", "Li", "Li", "O", "O", "O", "O", "O", "O", "Li", "Li", "Li", "P", "P", "P", "O", "O", "O", "O", "O", "O", "O", "O", "O", "Li", "Li", "Li", "Li", "Li", "Li", "Pb", "Pb", "Pb", "Pb", "Pb", "Pb", "Pb", "Pb", "Pb", "Pb", "Pb", "Pb", "Pb", "Pb", "Pb", "Pb", "Pb", "Pb", "Pb", "Pb", "Pb", "Pb", "Pb", "Pb", "Pb", "Pb", "Pb", "Pb", "Pb", "Pb", "Pb", "Pb"], "positions_angstrom": [[-9.55, 1.494, 5.554], [-4.736, 1.494, 5.554], [-14.364, 1.494, 5.554], [-9.55, 4.559, 5.559], [-4.736, 4.559, 5.559], [-14.364, 4.559, 5.559], [-7.692, 1.28, 5.5], [-2.878, 1.28, 5.5], [-12.506, 1.28, 5.5], [-7.691, 4.775, 5.501], [-2.877, 4.775, 5.501], [-12.505, 4.775, 5.501], [-5.634, 0.001, 6.161], [-0.82, 0.001, 6.161], [-10.448, 0.001, 6.161], [-7.188, 6.056, 6.186], [-2.374, 6.056, 6.186], [-12.002, 6.056, 6.186], [-7.221, 3.028, 6.254], [-2.407, 3.028, 6.254], [-12.035, 3.028, 6.254], [-5.253, 3.028, 6.551], [-0.439, 3.028, 6.551], [-10.067, 3.028, 6.551], [-7.653, 6.055, 7.674], [-2.839, 6.055, 7.674], [-12.467, 6.055, 7.674], [-9.625, 6.056, 7.948], [-4.811, 6.056, 7.948], [-14.439, 6.056, 7.948], [-9.577, 3.028, 8.024], [-4.763, 3.028, 8.024], [-14.391, 3.028, 8.024], [-8.04, 3.029, 8.049], [-3.226, 3.029, 8.049], [-12.854, 3.029, 8.049], [-5.282, 1.761, 8.741], [-0.468, 1.761, 8.741], [-10.096, 1.761, 8.741], [-5.282, 4.295, 8.741], [-0.468, 4.295, 8.741], [-10.096, 4.295, 8.741], [-7.213, 1.497, 8.813], [-2.399, 1.497, 8.813], [-12.027, 1.497, 8.813], [-7.213, 4.559, 8.813], [-2.399, 4.559, 8.813], [-12.027, 4.559, 8.813], [-9.621, 1.533, 10.608], [-4.804, 1.53, 10.604], [-14.436, 1.538, 10.612], [-9.626, 4.522, 10.612], [-4.809, 4.521, 10.61], [-14.432, 4.525, 10.612], [-7.686, 1.27, 10.691], [-2.871, 1.268, 10.694], [-12.501, 1.267, 10.696], [-7.685, 4.789, 10.695], [-2.871, 4.786, 10.694], [-12.495, 4.786, 10.7], [-5.629, 0.003, 11.389], [-0.816, 0.002, 11.39], [-10.441, 0.004, 11.394], [-7.168, 0.003, 11.405], [-2.355, -0.001, 11.407], [-11.98, 0.001, 11.412], [-7.223, 3.028, 11.473], [-2.399, 3.028, 11.476], [-12.04, 3.024, 11.485], [-5.251, 3.016, 11.761], [-0.429, 3.038, 11.771], [-10.064, 3.022, 11.766], [-7.659, 0.006, 12.88], [-2.848, -0.004, 12.881], [-12.471, 0.002, 12.887], [-9.619, 0.006, 13.179], [-4.809, 0.007, 13.177], [-14.436, 0.008, 13.167], [-9.59, 3.037, 13.244], [-4.778, 3.04, 13.237], [-14.407, 3.028, 13.254], [-8.038, 3.038, 13.27], [-3.228, 3.027, 13.267], [-12.856, 3.018, 13.288], [-5.293, 1.772, 13.961], [-0.489, 1.755, 13.943], [-10.087, 1.763, 13.959], [-5.285, 4.317, 13.925], [-0.467, 4.31, 13.952], [-10.105, 4.313, 13.935], [-7.165, 1.521, 13.895], [-2.349, 1.514, 13.897], [-11.957, 1.514, 13.921], [-7.15, 4.542, 13.898], [-2.337, 4.532, 13.905], [-11.975, 4.529, 13.899], [-3.607, 5.233, 17.104], [-1.74, 2.181, 17.101], [-7.194, 5.248, 17.14], [-5.371, 2.184, 16.91], [-10.775, 5.192, 17.056], [-9.05, 2.161, 16.976], [-14.425, 5.174, 16.961], [-12.639, 2.18, 17.136], [-3.601, 1.228, 19.778], [-1.77, 4.258, 19.772], [-7.191, 1.235, 19.759], [-5.388, 4.24, 19.765], [-10.785, 1.215, 19.777], [-9.002, 4.234, 19.772], [-14.418, 1.195, 19.79], [-12.614, 4.255, 19.777], [-3.577, 3.366, 22.822], [-1.772, 0.338, 22.822], [-7.187, 3.366, 22.822], [-5.382, 0.338, 22.822], [-10.798, 3.366, 22.822], [-8.993, 0.338, 22.822], [-14.408, 3.366, 22.822], [-12.603, 0.338, 22.822], [-3.577, 5.385, 25.682], [-1.772, 2.357, 25.682], [-7.187, 5.385, 25.682], [-5.382, 2.357, 25.682], [-10.798, 5.385, 25.682], [-8.993, 2.357, 25.682], [-14.408, 5.385, 25.682], [-12.603, 2.357, 25.682]]}, "structure_relaxed_by_DFT": {"cell_angstrom": [[0.0, 6.056, 0.0], [-14.442, 0.0, 0.0], [0.0, 0.0, 31.182]], "elements": ["Li", "Li", "Li", "Li", "Li", "Li", "O", "O", "O", "O", "O", "O", "O", "O", "O", "P", "P", "P", "Li", "Li", "Li", "O", "O", "O", "O", "O", "O", "Li", "Li", "Li", "P", "P", "P", "O", "O", "O", "O", "O", "O", "O", "O", "O", "Li", "Li", "Li", "Li", "Li", "Li", "Li", "Li", "Li", "Li", "Li", "Li", "O", "O", "O", "O", "O", "O", "O", "O", "O", "P", "P", "P", "Li", "Li", "Li", "O", "O", "O", "O", "O", "O", "Li", "Li", "Li", "P", "P", "P", "O", "O", "O", "O", "O", "O", "O", "O", "O", "Li", "Li", "Li", "Li", "Li", "Li", "Pb", "Pb", "Pb", "Pb", "Pb", "Pb", "Pb", "Pb", "Pb", "Pb", "Pb", "Pb", "Pb", "Pb", "Pb", "Pb", "Pb", "Pb", "Pb", "Pb", "Pb", "Pb", "Pb", "Pb", "Pb", "Pb", "Pb", "Pb", "Pb", "Pb", "Pb", "Pb"], "positions_angstrom": [[-9.55, 1.494, 5.554], [-4.736, 1.494, 5.554], [-14.364, 1.494, 5.554], [-9.55, 4.559, 5.559], [-4.736, 4.559, 5.559], [-14.364, 4.559, 5.559], [-7.692, 1.28, 5.5], [-2.878, 1.28, 5.5], [-12.506, 1.28, 5.5], [-7.691, 4.775, 5.501], [-2.877, 4.775, 5.501], [-12.505, 4.775, 5.501], [-5.634, 0.001, 6.161], [-0.82, 0.001, 6.161], [-10.448, 0.001, 6.161], [-7.188, 6.056, 6.186], [-2.374, 6.056, 6.186], [-12.002, 6.056, 6.186], [-7.221, 3.028, 6.254], [-2.407, 3.028, 6.254], [-12.035, 3.028, 6.254], [-5.253, 3.028, 6.551], [-0.439, 3.028, 6.551], [-10.067, 3.028, 6.551], [-7.653, 6.055, 7.674], [-2.839, 6.055, 7.674], [-12.467, 6.055, 7.674], [-9.625, 6.056, 7.948], [-4.811, 6.056, 7.948], [-14.439, 6.056, 7.948], [-9.577, 3.028, 8.024], [-4.763, 3.028, 8.024], [-14.391, 3.028, 8.024], [-8.04, 3.029, 8.049], [-3.226, 3.029, 8.049], [-12.854, 3.029, 8.049], [-5.282, 1.761, 8.741], [-0.468, 1.761, 8.741], [-10.096, 1.761, 8.741], [-5.282, 4.295, 8.741], [-0.468, 4.295, 8.741], [-10.096, 4.295, 8.741], [-7.213, 1.497, 8.813], [-2.399, 1.497, 8.813], [-12.027, 1.497, 8.813], [-7.213, 4.559, 8.813], [-2.399, 4.559, 8.813], [-12.027, 4.559, 8.813], [-9.62, 1.528, 10.608], [-4.806, 1.527, 10.608], [-14.436, 1.531, 10.611], [-9.622, 4.521, 10.61], [-4.808, 4.519, 10.611], [-14.433, 4.522, 10.61], [-7.689, 1.264, 10.68], [-2.877, 1.263, 10.683], [-12.506, 1.263, 10.683], [-7.689, 4.786, 10.683], [-2.878, 4.784, 10.68], [-12.503, 4.785, 10.684], [-5.631, -0.002, 11.376], [-0.82, -0.003, 11.373], [-10.445, -0.002, 11.374], [-7.172, -0.002, 11.399], [-2.36, -0.006, 11.398], [-11.986, -0.004, 11.401], [-7.221, 3.025, 11.465], [-2.402, 3.025, 11.467], [-12.036, 3.023, 11.47], [-5.253, 3.017, 11.735], [-0.434, 3.03, 11.736], [-10.065, 3.02, 11.731], [-7.664, -0.0, 12.87], [-2.854, -0.009, 12.87], [-12.478, -0.004, 12.873], [-9.63, -0.0, 13.168], [-4.821, -0.0, 13.172], [-14.446, 0.004, 13.161], [-9.599, 3.031, 13.213], [-4.785, 3.035, 13.216], [-14.415, 3.023, 13.221], [-8.046, 3.03, 13.246], [-3.233, 3.023, 13.248], [-12.862, 3.016, 13.256], [-5.304, 1.763, 13.926], [-0.498, 1.75, 13.906], [-10.104, 1.755, 13.916], [-5.297, 4.31, 13.902], [-0.481, 4.306, 13.911], [-10.118, 4.308, 13.897], [-7.184, 1.516, 13.91], [-2.364, 1.508, 13.896], [-11.973, 1.511, 13.911], [-7.168, 4.533, 13.903], [-2.354, 4.529, 13.917], [-11.992, 4.526, 13.907], [-3.621, 5.215, 16.959], [-1.736, 2.173, 16.986], [-7.19, 5.244, 17.01], [-5.363, 2.148, 16.852], [-10.766, 5.178, 16.956], [-9.031, 2.143, 16.905], [-14.417, 5.147, 16.886], [-12.646, 2.184, 17.008], [-3.574, 1.245, 19.619], [-1.795, 4.287, 19.612], [-7.195, 1.258, 19.617], [-5.389, 4.261, 19.625], [-10.813, 1.241, 19.622], [-8.986, 4.259, 19.627], [-14.411, 1.223, 19.637], [-12.604, 4.284, 19.625], [-3.582, 3.39, 22.503], [-1.777, 0.362, 22.503], [-7.192, 3.39, 22.503], [-5.387, 0.362, 22.503], [-10.803, 3.39, 22.503], [-8.998, 0.362, 22.503], [-14.414, 3.39, 22.503], [-12.608, 0.362, 22.503], [-3.582, 5.408, 25.364], [-1.777, 2.38, 25.364], [-7.193, 5.408, 25.364], [-5.387, 2.38, 25.364], [-10.803, 5.408, 25.364], [-8.998, 2.38, 25.364], [-14.414, 5.408, 25.364], [-12.608, 2.38, 25.364]]}, "run_times": ["search of a film's placings with PET-MAD (128 atoms): 80 s on 16 vCPUs (AMD EPYC).", "r²SCAN+rVV10 relaxation of a slab, 5 runs (32 to 128 atoms): 25 to 196 s each on 16 vCPUs (AMD EPYC, Intel Xeon).", "r²SCAN+rVV10 relaxation of a joined cell (128 atoms): 295 s on 16 vCPUs (AMD EPYC).", "r²SCAN+rVV10 relaxation of a bare slab, 2 runs (96 atoms): 65 to 117 s each on 16 vCPUs (AMD EPYC).", "r²SCAN+rVV10 relaxation of a bare film in the DFT code, 2 runs (32 atoms): 44 to 50 s each on 16 vCPUs (AMD EPYC).", "r²SCAN+rVV10 single point of a crystal (16 atoms): 8 s on 16 vCPUs (AMD EPYC).", "HSE06 single point of a crystal (16 atoms): 25 s on 16 vCPUs (AMD EPYC).", "r²SCAN+rVV10 single point of a joined cell (128 atoms): 59 s on 16 vCPUs (AMD EPYC)."]}